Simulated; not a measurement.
{"formula": "BaMg2CrH8", "space_group": "P-3m1", "property": "effective masses", "method": {"name": "r²SCAN without spin–orbit coupling or phonons, as the bare bands' conductivity masses, averaged over each edge's carriers at 300 K", "program": "The DFT code and BoltzTraP2 26.3.1", "known_error": "Our tests don't cover masses that fail their checks, or that are from a gap under 0.1 eV."}, "notes": ["Carrier masses, by BoltzTraP2 on the DFT code's bands in r²SCAN without spin–orbit coupling, whose gap is 0.07 eV. They are averaged over the carriers in all of a band edge's valleys at 300 K, with one relaxation time, and over magnetic domains. Below, k is in the reciprocal axes of the conventional cell. The figures in these notes are only a guide, and aren't given as values.", "The remaining notes are on the crystal's structure and ground state.", "r²SCAN can choose the wrong magnetic order, or give one to a crystal that really has none.", "r²SCAN puts the magnetic metals Cr, Fe and Co too low in energy beside many of their compounds, so this crystal's energy above the hull may be too high."], "caution": "Some of these results are doubtful; see the notes after them.", "structure": {"cell": {"a": 4.713, "c": 6.889}, "sites": [["Ba", "1a", 0, 0, 0], ["Mg", "2d", "1/3", "2/3", 0.3853], ["Cr", "1b", 0, 0, 0.5], ["H", "2d", "1/3", "2/3", 0.1082], ["H", "6i", 0.1691, 0.8309, 0.639]], "relaxed_in": "r²SCAN", "starting_structure": "a calculated one, made by putting other elements into a structure from the Materials Project or the Crystallography Open Database and relaxing it with the learned potential PET-OMat"}, "values": {"electron_mass_mₑ": null, "hole_mass_mₑ": null}, "ground_state": {"method": "r²SCAN", "program": "dft", "energy_above_hull_meV_per_atom": 30, "magnetic_order": "ferromagnetic", "kind_of_order_is_decided_in_this_method": false}, "notes_on_the_results": {"notes": ["Electrons, whose edge lies at Γ: 1.10 mₑ in the ab plane and 2.38 along c, with a harmonic mean of 1.34. Their density-of-states mass, that of one band with both spins which would hold as many carriers as all their valleys do, is 0.82 mₑ. At the edge's own wavevector, the next band of its spin lies 0.17 eV higher. Among the states within 0.1 eV of the edge, that vertical distance falls to about 0.14 eV. The other spin's edge lies about 0.95 eV higher.", "Holes, whose edge lies at a point near k = (0.26, 0.26, 0.49): 1.46 mₑ in the ab plane and 3.11 along c, with a harmonic mean of 1.77. Their density-of-states mass, that of one band with both spins which would hold as many carriers as all their valleys do, is 1.82 mₑ. At the edge's own wavevector, the next band of its spin lies 3.06 eV lower. Among the states within 0.1 eV of the edge, that vertical distance falls to about 2.89 eV. The other spin's edge lies about 1.39 eV lower.", "With a gap under 0.1 eV the masses are unsure, since a slight error in the levels could close it, or change a light mass greatly.", "The remaining notes are on the crystal's structure and ground state.", "The magnetic order is undecided, since an order that lay near or below parallel spins in rougher runs has no final run on this structure.", "The gap depends on the magnetic order: on the k-points of the final runs in r²SCAN, an order with opposed spins at +8.0 meV per Cr has a gap of about 0.5 eV, where the given order has none.", "A distortion to a lower symmetry strains the crystal by up to 2.0% and shifts atoms by up to 0.07 Å, which is averaged out in the structure that is given.", "Calculated moments can open a gap as narrow as this crystal's in one that is really a metal, as r²SCAN's do in TaSe₂, though a real gap may also be wider."]}, "run_times": {"this_property": ["r²SCAN single point with band energies, 6 runs (12 atoms, 672 k-points, spin-polarised): from 14 s (bands at 259 k-points) to 45 s (bands at 1 k-point) on 16 vCPUs, summing to 3.3 min.", "BoltzTraP2, band interpolation and Boltzmann transport (12 atoms, 3 bands, 631 irreducible k-points): 9 s on 4 vCPUs (AMD EPYC).", "Together these used 53 vCPU-minutes."]}}